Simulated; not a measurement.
{"formula": "CdGeP2", "space_group": "I-42d", "property": "relaxed structure and ground state", "method": {"name": "LAK", "program": "VASP 6.6.1", "in_general": "The crystal is relaxed with density functional theory in VASP, a plane-wave PAW code, using LAK, a meta-GGA functional, with spin. DFT starts from a learned potential's guess (PET-MAD or PET-OMat) where that lies near the starting structure, and from the starting structure too where the guess goes far. A few collinear magnetic orders are tried wherever a moment survives, and the relaxation keeps the starting symmetry unless such an order lowers it. All this is at 0 K, for perfectly ordered crystals, without zero-point energy, spin–orbit coupling, a Hubbard U or long-range dispersion forces. VASP gives the energies, forces and stresses, and our own optimiser moves the atoms and the cell, with the stress corrected for the finite cutoff."}, "values": {"volume_Å3_per_atom": 23.46, "density_g_per_cm3": 4.37, "formation_energy_eV_per_atom": -0.217, "band_gap_eV": 1.39, "least_direct_gap_eV": 1.39, "magnetic_order": "none"}, "structure": {"cell": {"a": 5.853, "c": 10.956}, "sites": [["Cd", "4a", 0, 0, 0], ["Ge", "4b", 0, 0, 0.5], ["P", "8d", 0.2862, 0.25, 0.125]], "relaxed_in": "LAK", "starting_structure": "a measured one from the Crystallography Open Database", "before_relaxation": {"space_group": "I-42d", "cell": {"a": 5.738, "c": 10.765}, "sites": [["Cd", "4a", 0, 0, 0], ["Ge", "4b", 0, 0, 0.5], ["P", "8d", 0.2839, 0.25, 0.125]]}}, "measured": ["Measured at an unlisted temperature: a = 5.738 Å and c = 10.765 Å (Zeitschrift für Kristallographie 155, 319, 1981; COD 8103559). The relaxed volume is 5.9% larger. In the measured cell, the relaxed fractional coordinates put every atom within 0.02 Å of its measured place."], "notes_on_the_results": {"notes": ["Relaxed CdGeP₂: space group I-42d, 8 atoms in the primitive cell, 23.46 Å³ per atom, 4.37 g/cm³", "Neighbours: Cd has 4 P at 2.61 Å [CdP₄ tetrahedron, angles 106 to 117°]. Ge has 4 P at 2.36 Å [GeP₄ tetrahedron]. P has 2 Ge at 2.36 Å (116° apart) and 2 Cd at 2.61 Å.", "Formation energy: −0.217 eV per atom, from hcp Cd (space group P6_3/mmc), Ge (space group Fd-3m) and black P (space group Cmce; measured enthalpies start from red P or else from white P, which lies higher).", "Magnetism: no moments survive from a start with parallel spins.", "Band gap (LAK): 1.39 eV, direct, at Γ."]}, "run_times": {"this_calculation": ["VASP, LAK single point, 2 runs (8 atoms): 97 s (5×5×5 k-mesh) and 1.9 min (32 k-points, spin-polarised, light settings) on 4 vCPUs (AMD EPYC).", "The learned potential PET-OMat, finite-difference Hessian to precondition DFT's relaxation (8 atoms): 9 s on 4 vCPUs (AMD EPYC).", "VASP, LAK relaxation (8 atoms, 32 k-points, 4 steps): 3.2 min on 4 vCPUs (AMD EPYC).", "VASP, LAK single point with band energies (8 atoms, 75 k-points, bands at 41 k-points): 4.6 min on 4 vCPUs (AMD EPYC).", "Together these used 46 vCPU-minutes."]}}